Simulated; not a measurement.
{"step": "SiHBr* → SiBr* + H*", "face": "Mo₅Si₃(110)", "about": "Part of a network of reactions for the thermal atomic layer deposition of Mo5Si3 on itself. The slab was cut from the crystal at rev-vdW-DF2's lattice (a = 9.661, c = 4.905 Å), and is 6.8 Å thick, with its lowest 39% of atoms held and Si outermost. In rev-vdW-DF2 it had the lowest surface energy of 18 endings of 3 low-index faces that aren't polar, each in its smallest cell, at chemical potentials midway between those of the film's equilibria with its two neighbouring solids. In rev-vdW-DF2's tests of this slab with Cl, CO and an adatom, a finer k-mesh than the energies' moved an energy of adsorption by up to 0.01 eV (0.7%), a wider cell (where the site was the same) by 0.010 eV (0.5%), and more held layers by 0.11 eV (5.8%), where the percentages are of those energies' mean size.", "method": "Plane-wave PAW DFT in our DFT code. rev-vdW-DF2 made the structures and vibrations, from starts that learned potentials proposed, and r²SCAN+rVV10, optB88-vdW and RPBE are single points on those structures. optB88-vdW is close kin to rev-vdW-DF2, so their agreement shows little, and RPBE has no dispersion, so it binds large fragments too weakly. A star marks what is adsorbed. Each fragment is alone in its cell on a clean face, where a film that grows is crowded and rough. Energies are electronic, with no zero-point energy unless they say so. The slab is Mo30Si24, with its lowest 21 atoms held, in a cell of 1.01 nm² by 22.5 Å, with a dipole correction. Its k-mesh is 2×2 shifted for structures and 3×3 for energies, which are extrapolated from a Gaussian smearing of 0.2 eV. Each energy had a search for lower electronic states. rev-vdW-DF2's also tested for a magnet, and the other methods have spin only where it found one. Wavenumbers are with the slab held still, so by the reduced mass the stretch of a bond to one of its atoms is too low, by up to about half where that atom is much the lighter. Reactants and products are each at their lowest found, and apart, from runs that aren't among those timed here. Atoms count as bonded within 1.22 times the sum of their covalent radii plus 0.1 Å, and hollows of different stacking aren't told apart.", "search": "The learned potential PET-MAD began 18 scans and 40 guesses with the bonds half made, and refined the lowest, which it also tried at 24 other places. Another learned potential climbed from 32 copies of the lowest tops. DFT tried 4 of the lowest paths, and a lower one may exist. Moves between sites and conformers are taken to be faster than the step. One calculator jumped between all these structures, which is the likely cause of any warning on its trajectory's energy.", "known_errors": ["Against 15 barriers of small molecules on Ru, Rh, Ir and NiAl, derived from measurements (three are those of functionals that match molecular beams, one of them RPBE), the mean absolute error was 0.41 eV (46% of the mean size) in rev-vdW-DF2, 0.50 (55%) in r²SCAN+rVV10, 0.35 (39%) in optB88-vdW and 0.16 (18%) in RPBE. On average rev-vdW-DF2 put the 7 from the gas 0.56 eV (77%) too low, the 5 splittings on the surface 0.29 eV (31%) too low and the 3 recombinations 0.28 eV (22%) too high. In rev-vdW-DF2, 29 differences between them of over 0.2 eV (0.87 on average) were 58% off, and 86% had the right sign. So rev-vdW-DF2 missed our pass mark (0.2 eV and 25%, with differences under 50% off and 85% right in sign). RPBE met it. Trends between faces are barely tested. No measured case had a halogen, a precursor or a large ligand, or was on Mo or a silicide.", "A random 162 steps were searched again on PET-MAD alone, about three times as hard and from another seed. In rev-vdW-DF2 its top was over 0.1 eV lower (about 14% of a typical barrier) in 24, and that much higher in 11. Only 10 of the lower ones were converged saddles that lead to the products, and those were at most 0.5 eV lower.", "As a test of the program alone, VASP made r²SCAN+rVV10 single points on the same structures for 1099 steps of smaller fragments without spin. Its barriers differed from our DFT code's by a mean 0.004 eV (0.6% of their mean size), and by at most 0.03."], "outcome": "The top is a saddle that was converged on DFT's forces, with a negative curvature along its mode. DFT relaxations from its two sides gave the structures before and after it. Those could stop at 0.05 eV/Å, so either may be a shelf and no true minimum.", "top_above_the_reactants_eV": {"rev-vdW-DF2": 0.56, "r²SCAN+rVV10": 0.45, "optB88-vdW": 0.64, "RPBE": 0.38, "range": "0.26 eV, 51% of their mean size (0.19 eV without RPBE)"}, "reaction_energy_eV": {"rev-vdW-DF2": -0.24, "r²SCAN+rVV10": -0.29, "optB88-vdW": -0.18, "RPBE": -0.26, "range": "0.11 eV, 45% of their mean size (0.11 eV without RPBE)", "signs": "agree"}, "rates": {"about": "By transition-state theory, at kT/h over the highest in free energy of the top and the two sides, with no tunnelling, diffusion or count of equivalent paths. Where two fragments meet, a constant is per site, and is to be multiplied by both coverages. The adsorbate's atoms vibrate harmonically on a rigid slab, with imaginary modes and those under 50 cm⁻¹ raised to that, which understates the entropy of what is loosely bound.", "°C": [200, 300, 400], "forward": {"rev-vdW-DF2_zero_point_change_to_the_top_eV": -0.05, "rev-vdW-DF2_prefactor_over_the_top_at_300_°C_per_s": "3.3e+12", "log10_rate_constant_per_s": {"rev-vdW-DF2": [7.0, 8.0, 8.7], "r²SCAN+rVV10": [8.3, 9.1, 9.6], "optB88-vdW": [6.3, 7.4, 8.2], "RPBE": [9.0, 9.7, 10.1], "range": [2.7, 2.3, 1.9], "range_without_RPBE": [2.0, 1.7, 1.4]}}, "backward": {"rev-vdW-DF2_zero_point_change_to_the_top_eV": -0.04, "rev-vdW-DF2_prefactor_over_the_top_at_300_°C_per_s": "4.6e+12", "log10_rate_constant_per_s": {"rev-vdW-DF2": [4.5, 6.0, 7.0], "r²SCAN+rVV10": [5.2, 6.5, 7.5], "optB88-vdW": [4.3, 5.8, 6.9], "RPBE": [6.3, 7.4, 8.2], "range": [2.0, 1.6, 1.3], "range_without_RPBE": [0.9, 0.7, 0.6]}}}, "in_rev-vdW-DF2": {"apart": {"SiHBr*": "Si to 2 Mo", "H*": "H to 2 Mo", "SiBr*": "Si to 2 Mo and 1 Si"}, "along_the_path": {"before": {"eV_against_the_top_on_the_structures_mesh": 0.0, "parting_Si1–H2_Å": 1.74, "bonded": "Si to 1 Mo and 2 Si; H to 1 Mo"}, "top": {"eV_against_the_top_on_the_structures_mesh": 0.0, "parting_Si1–H2_Å": 1.86, "bonded": "Si to 1 Mo and 2 Si; H to 1 Mo"}, "after": {"eV_against_the_top_on_the_structures_mesh": -0.15, "parting_Si1–H2_Å": 2.54, "bonded": "Si to 1 Mo and 2 Si; H to 2 Mo"}}, "at_the_top": {"bonds_to_the_slab_Å": {"Si1–Si(s)": [2.28, 2.28], "Si1–Mo(s)": [2.53], "H2–Mo(s)": [1.8]}, "own_bonds_Å": {"Si1–H2": 1.86, "Si1–Br3": 2.22}, "bader_charge_e": -0.28, "bader_charges_e": {"Si1": 0.71, "H2": -0.37, "Br3": -0.62}, "work_function_eV": {"clean": 4.92, "with_it": 4.78}, "d_band_centre_of_the_bonded_atoms_when_clean_eV": -0.32, "largest_move_of_a_slab_atom_Å": 0.19, "wavenumbers_cm-1": "164i 32 53 170 276 289 502 528 1608", "structure_Å": "Si1 0.00 0.00 1.42; H2 -1.17 -1.26 0.71; Br3 -0.51 -0.55 3.51; Mo(s) -0.65 -0.70 -0.92; Si(s) -0.11 1.85 0.09; Si(s) 1.85 0.02 0.09"}}, "run_times": ["a search for a fragment's poses with the learned potential PET-MAD (57 atoms): 147 s on 16 vCPUs (AMD EPYC).", "a search for a step's saddles with the learned potential PET-MAD (57 atoms): 860 s on 16 vCPUs (AMD EPYC).", "rev-vdW-DF2 search for a saddle and its ends in our DFT code, with the learned potential PET-MAD choosing the steps, 2 runs (57 atoms): 176 to 762 s each on 16 vCPUs (AMD EPYC, Intel Xeon).", "rev-vdW-DF2 relaxation of a slab in our DFT code (54 atoms): 20 s on 16 vCPUs (AMD EPYC).", "rev-vdW-DF2 single point on a slab in our DFT code, with a search for lower electronic states, 3 runs (54 to 57 atoms): 14 to 159 s each on 16 vCPUs (AMD EPYC, Intel Xeon).", "r²SCAN+rVV10 single point on a slab in our DFT code, with a search for lower electronic states, 2 runs (54 to 57 atoms): 105 to 279 s each on 16 vCPUs (Intel Xeon).", "optB88-vdW single point on a slab in our DFT code, with a search for lower electronic states, 2 runs (54 to 57 atoms): 19 to 45 s each on 16 vCPUs (AMD EPYC).", "RPBE single point on a slab in our DFT code, with a search for lower electronic states, 2 runs (54 to 57 atoms): 16 s each on 16 vCPUs (AMD EPYC).", "searches for saddles and their ends with a learned potential, and not DFT (57 atoms): 21 s on one shared H100.", "rev-vdW-DF2 force constants of an adsorbate by finite differences in our DFT code (57 atoms): 198 s on 16 vCPUs (Intel Xeon)."]}